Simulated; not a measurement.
{"formula": "Ca3PCl3", "space_group": "Pm-3m", "property": "refractive index and optical absorption", "method": {"name": "r²SCAN+rVV10 by independent particles, moved to HSE06's gap, without excitons, local fields, phonons or spin–orbit coupling", "program": "dft", "known_error": "In our tests on 54 crystals with direct gaps over 1.2 eV, it missed the refractive index measured below the gap by 3% on average, while Abbe numbers were about a quarter too high, and absorption near the edge was often only half the measured."}, "notes": ["The onsets share the error of HSE06's gap. In our tests on 150 semiconductors to which it gave 1 to 4 eV, HSE06 missed the measured gap by 0.3 eV on average, and was up to about 1 eV too narrow in ionic ones.", "The remaining notes are on the crystal's structure and ground state.", "The gap in r²SCAN+rVV10 is typically 20 to 30% too narrow, by our tests."], "caution": "The crystal's structure or ground state is in some doubt; see the notes after the results.", "values": {"refractive_index_at_long_wavelengths": 2.02, "electronic_permittivity": 4.09, "refractive_index_at_589_nm": 2.15, "abbe_number": 7.6, "onset_of_direct_absorption_at_1_per_μm_eV": 2.75, "onset_above_band_gap_eV": 0.0, "onset_of_direct_absorption_at_10_per_μm_eV": 3.11, "direct_absorption_at_589_nm_per_μm": 0, "efficiency_of_an_ideal_solar_cell_0.5_μm_thick_by_direct_absorption_percent": 7.8}, "structure": {"cell": {"a": 5.655}, "sites": [["Ca", "3c", 0, 0.5, 0.5], ["P", "1b", 0.5, 0.5, 0.5], ["Cl", "3d", 0.5, 0, 0]], "relaxed_in": "r²SCAN+rVV10", "starting_structure": "a measured one from the Crystallography Open Database"}, "ground_state": {"method": "r²SCAN+rVV10", "program": "dft", "energy_above_hull_meV_per_atom": 0, "magnetic_order": "none"}, "notes_on_the_results": {"notes": ["Every transition is moved up by 0.64 eV, which makes the least direct gap 2.75 eV, as in HSE06. That is also its band gap.", "The transition across r²SCAN+rVV10's least direct gap, at Γ, is allowed: its Kane energy 2|p|²/m is 2.05 eV, as a mean over polarisations. Several states lie at each end, and the Kane energy is summed over those at one end.", "Up to 10 eV, the mean ε₂, smoothed, has peaks of 2.6 at 3.6 eV, 3.9 at 5.9 eV, 3.7 at 7.3 eV and 4.7 at 8.3 eV.", "Sunlight (AM1.5G) offers 3.5 mA/cm² above the band gap of 2.75 eV, of which a film 500 nm thick on a mirror, with no reflection at its front, absorbs 3.4. With only the radiative loss of a perfect absorber with that gap, a film's efficiency would be 7.8%.", "The remaining notes are on the crystal's structure and ground state.", "Learned potentials relaxed some other structures of this formula and put them higher, and DFT didn't calculate them, so one may still be lower."]}, "run_times": {"this_property": ["HSE06 single point with band energies (7 atoms, 54 k-points, bands at 1 k-point): 9 s on 16 vCPUs (AMD EPYC).", "r²SCAN+rVV10 single point with independent-particle optics, 2 runs (7 atoms, 5×5×5 k-mesh): 8 s (1 k-point for the optics, 28 empty bands) and 37 s (49 empty bands) on 4 vCPUs (AMD EPYC).", "Together these used 5.4 vCPU-minutes."]}}